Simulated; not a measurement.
{"formula": "Sc5Zn4Ga", "space_group": "P4/mmm", "property": "orbital make-up of the electronic states", "method": {"name": "r²SCAN, with Löwdin's projections of the states", "program": "our DFT code", "known_error": "In our tests on 61 crystals, our DFT code and VASP agreed within 0.05 eV on a centre and 1 point on a share nine times in ten, but another choice of orbitals often changes a share by 10 to 60% of itself, and typically moves a centre by 0.1 eV, or by 0.3 for an early metal's d and 0.7 for a metal's p."}, "notes": ["Our DFT code projects the states on free atoms' orbitals, made orthogonal by Löwdin's method, and our own script averages over energy, so counts and shares are approximate.", "A shell's centre is the mean energy of the middle 80% of its filled states, over all its element's atoms, and its marks are the means around their 10% and 90% points. Its count includes its share of the bonds, so a formally empty shell has one too.", "In our tests against measurement (in arXiv:1505.05245 and arXiv:2007.11150), r²SCAN put the d states of Zn and Cd 1.6 to 3.2 eV too high.", "Energies are from the Fermi level, and states are counted down to −17 eV. A shell may have gaps between its marks, so its centre is a mean and needn't be a level. Weight in a distant band can pull a mark far out, and the centre too.", "Densities of states are of both spins, and are converged to about 5%, except beside narrow peaks and in dips. Those at the Fermi level are averaged over about 0.1 eV, so beside a steep edge they take in its tail.", "The rest of the states lies in shells that aren't named, such as most elements' outer s, or in no orbital, as between the atoms. Most metals' empty p shells aren't projected on, so their neighbours' counts and shares take in part of that weight.", "The d shell of Sc is wide enough to take in part of the neighbours' states, so its weight in the filled states and at the Fermi level can be too high."], "values": {"filled_shells": {"Sc 3d": {"electrons_per_atom": 2.1, "centre_eV": -1.62, "lower_mark_eV": -4.9, "upper_mark_eV": -0.2}, "Zn 3d": {"electrons_per_atom": 9.9, "centre_eV": -7.27, "lower_mark_eV": -7.4, "upper_mark_eV": -7.1}, "Ga 4s": {"electrons_per_atom": 1.3, "centre_eV": -6.59, "lower_mark_eV": -8.4, "upper_mark_eV": -3.6}, "Ga 4p": {"electrons_per_atom": 2.6, "centre_eV": -2.44, "lower_mark_eV": -5.9, "upper_mark_eV": -0.7}}, "states_at_the_fermi_level_per_eV_per_atom": 0.7, "mean_states_per_eV_per_atom_in_ranges_from_the_fermi_level": {"−1.5 to 0 eV": 0.63, "−0.3 to 0 eV": 0.66, "0 to 0.3 eV": 0.75, "0 to 1.5 eV": 0.83}, "shares_at_the_fermi_level_percent": {"Sc 3d": 79, "Ga 4p": 3, "Zn 3d": 1, "the rest": 16}, "states_at_the_fermi_level_per_eV_per_atom_of_its_element": {"Sc 3d": 1.12, "Zn 3d": 0.02, "Ga 4s": 0.015, "Ga 4p": 0.2}}, "structure": {"cell": {"a": 3.333, "c": 16.648}, "sites": [["Sc", "1a", 0, 0, 0], ["Sc", "2g", 0, 0, 0.2], ["Sc", "2g", 0, 0, 0.3989], ["Zn", "2h", 0.5, 0.5, 0.1005], ["Zn", "2h", 0.5, 0.5, 0.2983], ["Ga", "1d", 0.5, 0.5, 0.5]], "relaxed_in": "r²SCAN", "starting_structure": "a calculated one from the Alexandria database"}, "ground_state": {"method": "r²SCAN", "program": "our DFT code", "energy_above_hull_meV_per_atom": 7, "magnetic_order": "none"}, "notes_on_the_results": {"notes": ["Within 1.5 eV of the Fermi level the density of states, per eV and atom and averaged over about 0.1 eV, is highest (1.34) at +1.25 eV. Within 1.5 eV of the Fermi level it is lowest (0.31) at +0.70 eV."]}, "run_times": {"this_property": ["Our DFT code, r²SCAN single point with density of states (10 atoms, 363 k-points, 1,600-point k-mesh for the density of states): 19 s on 16 vCPUs (AMD EPYC)."]}}